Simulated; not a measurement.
{"formula": "MgRhP", "space_group": "P-62m", "property": "orbital make-up of the electronic states", "method": {"name": "r²SCAN, with Löwdin's projections of the states", "program": "our DFT code", "known_error": "In our tests on 61 crystals, our DFT code and VASP agreed within 0.05 eV on a centre and 1 point on a share nine times in ten, but another choice of orbitals often changes a share by 10 to 60% of itself, and typically moves a centre by 0.1 eV, or by 0.3 for an early metal's d and 0.7 for a metal's p."}, "notes": ["Our DFT code projects the states on free atoms' orbitals, made orthogonal by Löwdin's method, and our own script averages over energy, so counts and shares are approximate.", "A shell's centre is the mean energy of the middle 80% of its filled states, over all its element's atoms, and its marks are the means around their 10% and 90% points. Its count includes its share of the bonds, so a formally empty shell has one too.", "Energies are from the Fermi level, and states are counted down to −12 eV, or −17 for P 3p. A shell may have gaps between its marks, so its centre is a mean and needn't be a level. Weight in a distant band can pull a mark far out, and the centre too.", "Densities of states are of both spins, and are converged to about 5%, except beside narrow peaks and in dips. Those at the Fermi level are averaged over about 0.1 eV, so beside a steep edge they take in its tail.", "The rest of the states lies in shells that aren't named, such as most elements' outer s, or in no orbital, as between the atoms. Most metals' empty p shells aren't projected on, so their neighbours' counts and shares take in part of that weight."], "caution": "The crystal's structure or ground state is in some doubt; see the notes after the results.", "values": {"filled_shells": {"Rh 4d": {"electrons_per_atom": 8.4, "centre_eV": -3.3, "lower_mark_eV": -6.0, "upper_mark_eV": -1.3}, "P 3p": {"electrons_per_atom": 4.2, "centre_eV": -4.56, "lower_mark_eV": -6.9, "upper_mark_eV": -1.0}}, "states_at_the_fermi_level_per_eV_per_atom": 0.25, "mean_states_per_eV_per_atom_in_ranges_from_the_fermi_level": {"−1.5 to 0 eV": 0.41, "−0.3 to 0 eV": 0.24, "0 to 0.3 eV": 0.35, "0 to 1.5 eV": 0.38}, "shares_at_the_fermi_level_percent": {"Rh 4d": 55, "P 3p": 29, "the rest": 16}, "states_at_the_fermi_level_per_eV_per_atom_of_its_element": {"Rh 4d": 0.41, "P 3p": 0.22}}, "structure": {"cell": {"a": 6.381, "c": 3.711}, "sites": [["Mg", "3f", 0.4166, 0, 0], ["Rh", "3g", 0.7554, 0, 0.5], ["P", "1a", 0, 0, 0], ["P", "2d", "1/3", "2/3", 0.5]], "relaxed_in": "r²SCAN", "starting_structure": "a calculated one from the Alexandria database"}, "ground_state": {"method": "r²SCAN", "program": "our DFT code", "energy_above_hull_meV_per_atom": 26, "magnetic_order": "none"}, "notes_on_the_results": {"notes": ["Within 1.5 eV of the Fermi level the density of states, per eV and atom and averaged over about 0.1 eV, is highest (0.64) at −1.35 eV. Within 1.5 eV of the Fermi level it is lowest (0.21) at −0.10 eV.", "The remaining notes are on the crystal's structure and ground state.", "Learned potentials relaxed some other structures of this formula and put them higher, and DFT didn't calculate them, so one may still be lower."]}, "run_times": {"this_property": ["Our DFT code, r²SCAN single point with density of states (9 atoms, 490 k-points, 2,592-point k-mesh for the density of states): 15 s on 16 vCPUs (AMD EPYC)."]}}